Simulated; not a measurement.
{"formula": "Bi2Te2S", "space_group": "R-3m", "property": "point defect", "of": {"defect": "F on Te's site"}, "method": {"name": "r²SCAN+rVV10 supercell at one k-point, searched from several starting structures in PBEsol, corrected for its size, and set against HSE06's band edges", "program": "VASP 6.6.1, with our DFT code for the band edges and the permittivity, and pydefect 0.10.1 for the correction", "known_error": "Twenty donors' levels were 0.15 eV from measured ones on average, but the seven deeper than 0.1 eV were 0.4 off and the worst 1.4; formation energies were 0.5 eV off for Schottky and Frenkel pairs, nearly all in halides, and a like calculation of neutral oxygen vacancies was 0.8 eV off."}, "notes": ["Charges from +1 to −1 were calculated, in a supercell of 50 atoms whose images lie 11.3 Å apart. There, at one mean-value k-point, away from Γ, VASP relaxed nine defect structures with PBEsol, and then, with r²SCAN+rVV10, the best at each charge that the defect held. A relaxation stops, often at its first step in the second functional, once it is predicted to gain under 4 meV more in the first or 8 meV in the second, and that gain is counted. One that runs out of steps may have up to 50 meV left. The size correction (after Kumagai and Oba) uses a static permittivity of 16 to 84 by axis.", "F₂ is taken as no richer than at 1000 K and 1 bar, and all else is at 0 K.", "The remaining notes are on the crystal's structure and ground state.", "The ground state's two gaps alone don't show whether spin–orbit coupling has inverted the bands.", "Without spin–orbit coupling, the gap in r²SCAN+rVV10 of a compound of Pb, Bi or Po can be far wider than the real one, as it is in PbTe and Bi₂Te₃.", "With spin–orbit coupling a gap in r²SCAN+rVV10 is usually too narrow, unless the bands are inverted, so it needn't be nearer the real one than the gap without."], "caution": "The crystal's structure or ground state is in some doubt; see the notes after the results.", "values": {"host_band_gap_eV": 0.78, "stable_charges": [1, 0], "further_charges_may_be_stable": true, "transition_levels": [{"charges": "+1/0", "above_valence_band_eV": 0.78, "below_conduction_band_eV": 0.0, "kind": "shallow donor"}], "formation_energy_with_fermi_level_at_valence_band_top_eV": {"+1": 0.26, "0": 1.05, "-1": 2.26}, "formation_energy_with_fermi_level_in_mid_gap_eV": 0.66, "growth_for_these_energies": {"favours_the_defect": "most", "chemical_potentials_from_elements_at_0_K_eV": {"F": -3.56, "Te": -0.47}, "in_equilibrium_with": ["elemental Bi", "solid Bi₂S₃ from the Materials Project", "solid BiF₃ from the Materials Project"]}}, "structure": {"cell": {"a": 4.256, "c": 30.538}, "sites": [["Bi", "6c", 0, 0, 0.3901], ["Te", "6c", 0, 0, 0.2185], ["S", "3a", 0, 0, 0]], "relaxed_in": "r²SCAN+rVV10", "starting_structure": "a measured one from the Crystallography Open Database"}, "ground_state": {"method": "r²SCAN+rVV10", "program": "our DFT code", "energy_above_hull_meV_per_atom": 0, "magnetic_order": "none"}, "notes_on_the_results": {"notes": ["Aligned by the mean electrostatic potential, HSE06's valence-band top lies 0.16 eV below r²SCAN+rVV10's, and its conduction-band bottom 0.05 eV above r²SCAN+rVV10's, whose gap is 0.57 eV with the supercell's settings. These values leave out spin–orbit coupling, which narrows the ground state's gap by 0.41 eV. Unless it is said below, a deep level stays put while those edges move, so its depth changes by that edge's shift.", "The level (+1/0) is shallow: no deeper state of its electron was found by a search that began in PBEsol, and a hydrogen-like model with a calculated band mass of 0.14 free-electron masses binds it by under 0.01 eV. No negative state was found to be stable in the gap (though the crossing (+1/−1) lies only 0.22 eV inside the conduction band).", "At a charge of +1, it has 3 Bi at 2.52 to 2.56 Å, where Te had 3 Bi at 3.03 Å, and lies 1.2 Å off the site.", "At a charge of −1 it or the atoms near it can rearrange, but the best such structure that was found misses being stable by 0.43 eV where it comes nearest: it has 2 Bi at 2.35 Å, where Te had 3 Bi at 3.03 Å, and lies 1.2 Å off the site.", "At a charge of −1 each of the search's usual starting structures that settled in PBEsol left the extra electrons in its conduction band, which lies too low, or just below it, in an orbital that reaches far from the defect. In the perfect supercell, the best of nine other k-points puts the lowest empty level 0.47 eV higher than the usual one does. So four distorted starting structures were relaxed again at that k-point, whose total energies can't be set against the usual one's. The lowest structure that kept those electrons localised was relaxed in r²SCAN+rVV10 at the usual k-point, and kept them there too. Their orbital's largest share, 27%, is on one Bi. In that structure two Bi have closed up from 4.26 to 3.34 Å apart, and have 16% and 27% of the orbital.", "A DX centre isn't ruled out, since the search tried only a few distorted starting structures at a charge of −1. Only the nearest neighbours are listed, so longer bonds may be left out.", "The remaining notes are on the crystal's structure and ground state.", "Learned potentials relaxed some other structures of this formula and put them higher, and DFT didn't calculate them, so one may still be lower."]}, "run_times": {"this_property": ["Our DFT code, r²SCAN single point, 2 runs (5 atoms): 3 s (64 k-points) and 5 s (338 k-points) on 4 vCPUs (AMD EPYC).", "Our DFT code, r²SCAN single point with band energies, 3 runs (5 atoms): from 3 s (169 k-points, bands at 3 k-points) to 6 s (169 k-points, bands at 88 k-points) on 4 vCPUs, summing to 14 s.", "Our DFT code, HSE06 single point with band energies (5 atoms, 100 k-points, bands at 3 k-points): 28 s on 16 vCPUs (AMD EPYC).", "Our DFT code, r²SCAN DFPT Γ-point phonons, permittivity and Born charges with their ground state (5 atoms, 338 k-points, further k-points of its own for the field's response): 2.3 min on 4 vCPUs (Intel Xeon 6975P-C).", "pydefect, finite-size charge corrections, 9 runs: 2 to 4 s each on 4 vCPUs, summing to 23 s.", "Its runs, timed or not, include those on the perfect crystal, and any on an element, but not those behind its hull of competing phases."]}}